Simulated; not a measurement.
{"formula": "YBi2WO8", "space_group": "Cmmm", "property": "electric field gradients and quadrupole couplings", "method": {"name": "r²SCAN", "program": "dft", "known_error": "In our tests on 74 crystals, 83 quadrupole couplings of various elements lay typically 10% from the measured ones, and within 25% four times in five, though small ones can be far off."}, "notes": ["The gradients are for atoms at rest. Vzz is the tensor's principal value of largest size. A coupling is the size of eQVzz/h, for the isotope's tabulated quadrupole moment Q (Stone, IAEA, INDC(NDS)-0833, 2021, and for Bi arXiv:2503.19488). A site's number counts its element's sites in the structure's order. The gradients are calculated with harder PAW data than usual, which can change the gradients at elements other than Bi by about a tenth.", "Spin–orbit coupling is left out, which can move the gradients at and beside Bi and W. In our tests it moved some heavy elements' by next to nothing, and Bi's in Bi₂Se₃ by over half."], "caution": "Some of these results are doubtful; see the notes after them.", "structure": {"cell": {"a": 7.175, "b": 7.209, "c": 6.746}, "sites": [["Y", "2a", 0, 0, 0], ["Bi", "4l", 0, 0.5, 0.2543], ["W", "2d", 0, 0, 0.5], ["O", "4i", 0, 0.3106, 0], ["O", "4j", 0, 0.2642, 0.5], ["O", "8o", 0.1793, 0, 0.2845]], "relaxed_in": "r²SCAN", "starting_structure": "a calculated one from the Alexandria database"}, "values": {"sites": {"Y": {"Vzz_1e21_V_per_m2": 12.7, "asymmetry": 0.3}, "Bi": {"Vzz_1e21_V_per_m2": -20.7, "asymmetry": 0.5, "Vzz_axis": "along c", "isotope": "209Bi", "quadrupole_coupling_size_MHz": 211, "highest_NQR_line_MHz": 34.4}, "W": {"Vzz_1e21_V_per_m2": 18.0, "asymmetry": 0.39}, "O1": {"Vzz_1e21_V_per_m2": 8.82, "asymmetry": 0.26, "isotope": "17O", "quadrupole_coupling_size_MHz": 5.46, "highest_NQR_line_MHz": 1.62}, "O2": {"Vzz_1e21_V_per_m2": -4.88, "asymmetry": 0.23, "isotope": "17O", "quadrupole_coupling_size_MHz": 3.02, "highest_NQR_line_MHz": 0.896}, "O3": {"Vzz_1e21_V_per_m2": 4.58, "asymmetry": 0.76, "isotope": "17O", "quadrupole_coupling_size_MHz": 2.84, "highest_NQR_line_MHz": 0.78}}}, "ground_state": {"method": "r²SCAN", "program": "dft", "energy_above_hull_meV_per_atom": 144, "magnetic_order": "none"}, "notes_on_the_results": {"notes": ["By Löwdin's projections, Bi's p orbital along the axis of Vzz holds 0.55 electrons, and the two across it 0.51 each on average. These counts move charge from anions to cations, so they compare only between sites with like neighbours, and to about 0.03 electron. In our tests an imbalance of under 0.2 electron followed the gradient poorly.", "At Y, W, O1, O2 and O3, a coarser mesh of k-points may change the gradient by up to a quarter, or by 0.04 × 10²¹ V/m² where it is small.", "The remaining notes are on the crystal's structure and ground state.", "The ground state's Fermi level lies about 0.4 eV below a gap of about 1.5 eV, with 1 hole between them for every 12 atoms."]}, "run_times": {"this_property": ["r²SCAN single point with electric field gradients (12 atoms, 1,134 k-points, 800 eV cutoff): 37 s on 16 vCPUs (AMD EPYC).", "r²SCAN single point with electric field gradients (12 atoms, 500 k-points, 800 eV cutoff): 55 s on 4 vCPUs (AMD EPYC).", "r²SCAN single point (12 atoms, 500 k-points): 48 s on 4 vCPUs (Intel Xeon).", "Together these used 17 vCPU-minutes."]}}